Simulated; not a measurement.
{"fragment": "HCl", "formula": "HCl", "face": "Mo(110)", "about": "Part of a network of reactions for the thermal atomic layer deposition of Mo on itself. The slab was cut from the crystal at rev-vdW-DF2's lattice (a = 3.149 Å), and is 6.7 Å thick, with its lowest 50% of atoms held. In rev-vdW-DF2's tests of this slab with Cl, CO and an adatom, a finer k-mesh than the energies' moved an energy of adsorption by up to 0.03 eV (1.5%), a wider cell (where the site was the same) by 0.02 eV (0.8%), and more held layers by 0.02 eV (0.9%), where the percentages are of those energies' mean size. ", "method": "Plane-wave PAW DFT. rev-vdW-DF2 made the structures and vibrations, from starts that learned potentials proposed, and r²SCAN+rVV10, optB88-vdW and RPBE are single points on those structures. optB88-vdW is close kin to rev-vdW-DF2, so their agreement shows little, and RPBE has no dispersion, so it binds large fragments too weakly. A star marks what is adsorbed. Each fragment is alone in its cell on a clean face, where a film that grows is crowded and rough. Energies are electronic, with no zero-point energy unless they say so. The slab is Mo64, with its lowest 32 atoms held, in a cell of 1.12 nm² by 25 Å, with a dipole correction. Its k-mesh is 2×2 shifted for structures and 3×3 for energies, which are extrapolated from a Gaussian smearing of 0.2 eV. Each energy had a search for lower electronic states. rev-vdW-DF2's also tested for a magnet, and the other methods have spin only where it found one. Free molecules and solids were relaxed in rev-vdW-DF2 too, in cells and meshes of their own, and each method has one cutoff for them and the slab. Atoms count as bonded within 1.22 times the sum of their covalent radii plus 0.1 Å, and hollows of different stacking aren't told apart. Wavenumbers are with the slab held still, so by the reduced mass the stretch of a bond to one of its atoms is too low, by up to about half where that atom is much the lighter.", "search": "The learned potential PET-MAD relaxed 32 starts, which were made by docking it at random sites. It then tried 16 changes to the lowest. Another learned potential relaxed 48 more starts. DFT relaxed 5 of the proposed structures.", "known_errors": ["Against 9 binding energies of H, O and small molecules on Ru, Rh and Ir, derived from measurements, the mean absolute error was 0.33 eV (29% of the mean size) in rev-vdW-DF2, 0.49 (43%) in r²SCAN+rVV10, 0.33 (29%) in optB88-vdW and 0.29 (25%) in RPBE. In rev-vdW-DF2, all of them were too strong. RPBE's error is mostly that of NH₃ and two alkanes, which it binds too weakly or not at all. In rev-vdW-DF2, 7 differences between them of over 0.2 eV (0.61 on average) were 25% off, and 100% had the right sign. So rev-vdW-DF2 missed our pass mark (0.2 eV and 25%, with differences under 50% off and 85% right in sign). Trends between faces are barely tested. No measured case had a halogen, a precursor or a large ligand, or was on Mo or a compound.", "A random 75 early fragments were searched again, about three times as hard and from another seed. In rev-vdW-DF2 that found a state over 0.1 eV lower (3% of a mean formation energy) in 6 of them, by at most 0.8 eV. The larger ones among them had had about 50 to 65 starts on PET-MAD, where later ones have 112."], "first_starts_that_became_something_else_on_PET-MAD": {"Cl* + H*": 31}, "adsorption_energy_eV": {"reaction": "HCl(g) → HCl*", "rev-vdW-DF2": -0.36, "r²SCAN+rVV10": -0.43, "optB88-vdW": -0.37, "RPBE": 0.06, "range": "0.49 eV, 161% of their mean size (0.07 eV without RPBE)", "signs": "differ, but only by RPBE's"}, "desorption": {"about": "Whole, by detailed balance with an ideal gas, assuming that every collision sticks with no barrier, on 15 sites a nm². It may react sooner. The adsorbate's atoms vibrate harmonically on a rigid slab, with imaginary modes and those under 50 cm⁻¹ raised to that, which understates the entropy of what is loosely bound.", "°C": [200, 300, 400], "rev-vdW-DF2_zero_point_change_on_adsorbing_eV": 0.02, "free_energy_of_adsorption_at_10_Pa_eV": {"rev-vdW-DF2": [0.6, 0.79, 0.98], "r²SCAN+rVV10": [0.53, 0.72, 0.91], "optB88-vdW": [0.59, 0.78, 0.97]}, "log10_rate_constant_per_s": {"rev-vdW-DF2": [10.5, 11.1, 11.4], "r²SCAN+rVV10": [9.8, 10.4, 10.9], "optB88-vdW": [10.4, 11.0, 11.3], "range": [0.7, 0.7, 0.5]}, "unbound_at_this_structure_or_too_weakly_bound_for_a_rate_in": ["RPBE"]}, "in_rev-vdW-DF2": {"bonded": "Cl to 1 Mo", "bonds_to_the_slab_Å": {"Cl1–Mo(s)": [2.67]}, "own_bonds_Å": {"Cl1–H2": 1.31}, "bader_charge_e": -0.02, "bader_charges_e": {"Cl1": -0.31, "H2": 0.29}, "work_function_eV": {"clean": 4.84, "with_it": 4.44}, "d_band_centre_of_the_bonded_atoms_when_clean_eV": -0.21, "largest_move_of_a_slab_atom_Å": 0.08, "wavenumbers_cm-1": "42 44 119 124 305 2615", "structure_Å": "Cl1 0.00 0.00 2.75; H2 0.74 1.05 2.97; Mo(s) 0.04 0.05 0.08"}, "doubts": ["Some of these results are doubtful; see the notes after them."], "notes_on_the_results": {"doubts": ["In DFT 4 of its 5 starts didn't stay whole, and the lowest of those became Cl* + H*, so this minimum may be a high and short-lived one, whose energy is no guide to how strongly the face binds it."]}, "run_times": ["a search for a fragment's poses with the learned potential PET-MAD (66 atoms): 84 s on 16 vCPUs (AMD EPYC).", "relaxations with a learned potential, and not DFT (66 atoms): 5 s on one shared H100.", "rev-vdW-DF2 relaxation of a slab, 6 runs (64 to 66 atoms): 29 to 244 s each on 16 vCPUs (AMD EPYC).", "rev-vdW-DF2 single point on a slab, with a search for lower electronic states, 3 runs (64 to 66 atoms): 20 to 281 s each on 16 vCPUs (AMD EPYC).", "r²SCAN+rVV10 single point on a slab, with a search for lower electronic states, 2 runs (64 to 66 atoms): 126 to 166 s each on 16 vCPUs (AMD EPYC).", "optB88-vdW single point on a slab, with a search for lower electronic states, 2 runs (64 to 66 atoms): 41 to 54 s each on 16 vCPUs (AMD EPYC).", "RPBE single point on a slab, with a search for lower electronic states, 2 runs (64 to 66 atoms): 34 to 45 s each on 16 vCPUs (AMD EPYC).", "rev-vdW-DF2 force constants of an adsorbate by finite differences in the DFT code (66 atoms): 138 s on 16 vCPUs (AMD EPYC)."]}